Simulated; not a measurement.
{"material": "HfNi₂Ga on SiGe(001)", "family": "metallic compounds on silicon and germanium", "design": {"semiconductor": "SiGe", "face": "(001)", "contact": "HfNi2Ga"}, "name": "HfNi₂Ga on SiGe(001)", "semiconductor": "SiGe", "semiconductor_face": "(001)", "contact": "HfNi2Ga", "contact_structure": "relaxed from COD 1523077", "contact_space_group": "Fm-3m", "spin": "none, so any magnetic order is left out", "terminating_element": null, "segregated_element": null, "method": "Periodic cells of alternating semiconductor and contact, each with two interfaces and its own orientation of the contact, which takes the strain. The learned potential PET-MAD chose each cell's endings and arrangement. Our DFT code then relaxed all but the semiconductor's middle in r²SCAN (PAW, 480 eV). A barrier joins r²SCAN's Fermi level to the bulk's HSE06 band edges through the electrostatic potential in that middle, with spin–orbit coupling in the valence edge. It and the interface energy are means of the cell's two interfaces. The interface energy is against the bulk semiconductor and the strained contact, whose strain energy is the learned potential's, at the chemical potentials given, which are in the middle of any range that is left free, and against the pure element for any added atoms. That with no reservoir has each cell at the potentials that favour it least, of those that the two crystals allow. A relaxation has settled once its forces are under 0.12 eV/Å and the next step promises under 0.03 eV, or once they are under 0.35 eV/Å and two steps have gained under 0.03 eV.", "check_against_measurements": {"summary": "This method failed its comparison with measurements on such contacts. Against published barriers of 12 compound contacts on Si and Ge, half of them sputtered nitrides and most with one reading, it was 0.30 eV off (root mean square). The difference between two contacts was 0.36 eV off, which is worse than the 0.26 eV of predicting none, and had the right sign in only 7 of 18 pairs that differ by 0.2 eV or more. Three of the nitrides, including the worst miss, had an amorphous layer at the interface, which the calculation lacks, but it fails without them too. SiGe and interface energies are unchecked. So these values are this method's, and aren't known to be a real contact's.", "properties": {}}, "notes": ["every interface is clean and at 0 K; the search lets the outer 3 to 4 Å of each crystal mix, which for a reactive metal can take up most or all of the contact, as that may be only 11 Å thick", "the search is short and can miss the lowest arrangement, and the barriers have no image lowering or band bending", "the k-mesh is shifted to leave out the zone's centre, so states at a band's very edge aren't sampled; a negative barrier means that the Fermi level lies in the band, and its size is rough", "VASP supplied the band edges' small steps from the k-mesh to the true extrema, and the spin–orbit shift", "SiGe is an ordered crystal, which stands for the alloy with equal parts"], "caution": "Some of these results are doubtful; see the notes after them.", "electron_barrier_eV": 0.53, "hole_barrier_eV": 0.5, "hse06_band_gap_eV": 1.03, "interface_energy_J_per_m2": 0.55, "interface_energy_with_no_reservoir_J_per_m2": 1.0, "values_are": "means over the cells", "cells_without_a_result": 0, "barrier_standard_error_eV": 0.12, "barrier_standard_error_is": "from the difference between a cell's two interfaces", "chemical_potentials_against_the_elements_eV": {"Si": 0.01, "Ge": 0.01, "Hf": -0.74, "Ni": -0.36, "Ga": -0.74}, "cells": [{"contact_face": "(311)", "contact_strains_percent": [6.3, -3.9], "area_angstrom2": 92.2, "formula": "Ga17Ge48Hf21Ni42Si54", "electron_barrier_eV": 0.51, "hole_barrier_eV": 0.53, "interface_energy_J_per_m2": 0.52, "rough_electron_barriers_at_the_semiconductors_upper_and_lower_faces_from_the_field_in_its_middle_eV": [0.35, 0.66], "depth_of_the_deepest_atom_whose_bonding_differs_from_the_bulks_angstrom": 4.0, "k_mesh": [4, 2, 1], "largest_force_eV_per_angstrom": 0.096, "relaxation_settled": true, "thickest_mixed_layer_angstrom": 1.9, "contact_atoms": 80, "contact_atoms_over_3.6_angstrom_from_the_semiconductors": 40, "structure_from_the_learned_potential": {"lattice_angstrom": [[-7.841, 0.0, 0.0], [-3.921, -11.762, 0.0], [1.198, 1.935, 35.22]], "species": ["Ga", "Ga", "Ga", "Ni", "Ni", "Ni", "Hf", "Hf", "Hf", "Ni", "Ni", "Ni", "Ga", "Ga", "Si", "Ni", "Hf", "Hf", "Ni", "Hf", "Ni", "Ni", "Ni", "Si", "Si", "Si", "Ni", "Ni", "Si", "Si", "Ge", "Ge", "Ge", "Ge", "Ge", "Ge", "Si", "Si", "Si", "Si", "Si", "Si", "Ge", "Ge", "Ge", "Ge", "Ge", "Ge", "Si", "Si", "Si", "Si", "Si", "Si", "Ge", "Ge", "Ge", "Ge", "Ge", "Ge", "Si", "Si", "Si", "Si", "Si", "Si", "Ge", "Ge", "Ge", "Ge", "Ge", "Ge", "Si", "Si", "Si", "Si", "Si", "Si", "Ge", "Ge", "Ge", "Ge", "Ge", "Ge", "Si", "Si", "Si", "Si", "Si", "Si", "Ge", "Ge", "Ge", "Ge", "Ge", "Ge", "Si", "Si", "Si", "Si", "Si", "Si", "Ge", "Ge", "Ge", "Ge", "Ge", "Ge", "Si", "Si", "Si", "Si", "Si", "Si", "Ge", "Ge", "Ge", "Ge", "Ge", "Ge", "Ni", "Si", "Si", "Si", "Si", "Ni", "Ni", "Si", "Si", "Hf", "Hf", "Hf", "Ni", "Ni", "Ga", "Ga", "Ga", "Ni", "Ni", "Ni", "Ni", "Hf", "Hf", "Hf", "Ni", "Ni", "Ga", "Ga", "Ga", "Ni", "Ni", "Ni", "Hf", "Hf", "Hf", "Ni", "Ni", "Ni", "Ga", "Ga", "Ga", "Ni", "Ni", "Ni", "Hf", "Hf", "Hf", "Ni", "Ni", "Ni", "Ga", "Ga", "Ga", "Ni", "Ni", "Ni", "Hf", "Hf", "Hf", "Ni", "Ni", "Ni"], "cartesian_positions_angstrom": [[-4.12, -8.568, -15.726], [-5.72, -4.636, -15.778], [-6.83, -0.713, -15.688], [-8.22, -5.213, -15.265], [-1.545, -1.503, -15.097], [-6.552, -9.244, -15.09], [-9.377, -9.911, -15.052], [-2.975, -5.844, -14.852], [-4.14, -2.402, -14.711], [-5.428, -6.89, -14.584], [-4.218, -10.672, -14.486], [-7.118, -2.91, -14.445], [-8.017, -7.438, -14.196], [-6.722, -11.419, -13.994], [-1.531, -3.538, -13.881], [-5.595, -0.326, -13.398], [-6.457, -5.235, -12.993], [-8.109, -0.906, -12.836], [-10.084, -7.965, -12.885], [-5.431, -8.778, -12.834], [-8.175, -9.708, -12.768], [-9.206, -5.595, -12.752], [-2.658, -1.811, -12.584], [-10.711, -10.106, -12.668], [-5.804, -2.582, -12.563], [-3.908, -6.472, -12.441], [-3.949, -4.002, -12.304], [-7.949, -3.416, -11.966], [-3.977, -0.105, -11.801], [-8.002, -7.592, -11.732], [-3.781, -2.387, -10.457], [-7.984, -5.39, -10.49], [-3.879, -10.674, -10.466], [-7.839, -9.829, -10.391], [-4.002, -5.329, -10.316], [-7.825, -1.767, -10.217], [-5.806, -9.857, -9.144], [-6.003, -5.763, -9.083], [-9.837, -9.911, -9.072], [-5.768, -1.97, -9.02], [-2.019, -5.795, -9.039], [-1.956, -2.004, -8.908], [-5.874, -7.821, -7.764], [-9.853, -7.856, -7.74], [-5.887, -11.746, -7.619], [-5.905, -3.899, -7.593], [-5.797, -0.028, -7.599], [-1.96, -3.94, -7.528], [-7.854, -7.854, -6.324], [-7.836, -3.916, -6.198], [-3.944, -7.83, -6.288], [-3.946, -3.924, -6.214], [-3.885, 0.012, -6.203], [0.029, -0.004, -6.26], [-7.841, -5.881, -4.852], [-7.841, -1.96, -4.852], [-3.921, -5.881, -4.852], [-3.921, -1.96, -4.852], [-7.841, -9.802, -4.852], [-3.921, -9.802, -4.852], [-5.881, -9.802, -3.465], [-5.881, -5.881, -3.465], [-9.802, -9.802, -3.465], [-1.96, -5.881, -3.465], [-1.96, -1.96, -3.465], [-5.881, -1.96, -3.465], [-5.881, -7.841, -2.079], [-5.881, -3.921, -2.079], [-9.802, -7.841, -2.079], [-1.96, -3.921, -2.079], [-5.881, -11.762, -2.079], [-9.802, -11.762, -2.079], [-3.921, -11.762, -0.693], [-3.921, -7.841, -0.693], [-7.841, -11.762, -0.693], [-7.841, -7.841, -0.693], [-7.841, -3.921, -0.693], [-3.921, -3.921, -0.693], [-3.921, -9.802, 0.693], [-3.921, -5.881, 0.693], [-7.841, -9.802, 0.693], [-7.841, -5.881, 0.693], [-7.841, -1.96, 0.693], [-3.921, -1.96, 0.693], [-5.881, -1.96, 2.079], [-9.802, -9.802, 2.079], [-1.96, -1.96, 2.079], [-5.881, -9.802, 2.079], [-5.881, -5.881, 2.079], [-1.96, -5.881, 2.079], [-9.802, -11.762, 3.465], [-9.802, -7.841, 3.465], [-5.881, -11.762, 3.465], [-5.881, -7.841, 3.465], [-5.881, -3.921, 3.465], [-1.96, -3.921, 3.465], [-3.921, -3.921, 4.852], [-7.841, -11.762, 4.852], [-7.841, -3.921, 4.852], [-3.921, -11.762, 4.852], [-3.921, -7.841, 4.852], [-7.841, -7.841, 4.852], [-3.908, -1.943, 6.197], [-7.904, -9.803, 6.288], [-7.84, -1.951, 6.206], [-3.867, -9.796, 6.302], [-3.942, -5.903, 6.247], [-7.812, -5.898, 6.23], [-9.786, -5.973, 7.558], [-5.868, -1.918, 7.562], [-1.96, -1.868, 7.564], [-5.888, -9.704, 7.592], [-5.896, -5.883, 7.694], [-9.797, -9.862, 7.833], [-2.033, -3.922, 8.728], [-5.821, -11.652, 8.959], [-5.916, -3.806, 9.007], [-5.818, -7.843, 9.096], [-9.849, -7.615, 9.319], [-5.896, -0.276, 9.269], [-9.418, -9.804, 10.079], [-3.82, -3.97, 10.345], [-8.14, -4.099, 10.338], [-7.646, -11.496, 10.535], [-7.77, -8.027, 10.678], [-7.069, -2.123, 10.493], [-4.617, -1.823, 10.698], [-3.218, -6.286, 10.92], [-0.132, 0.012, 10.682], [-6.07, -5.651, 11.109], [-1.959, -1.989, 11.078], [-5.186, -9.246, 11.378], [-8.708, -6.02, 11.46], [-7.866, -9.902, 12.047], [-10.504, -10.624, 12.425], [-5.718, -3.014, 12.466], [-4.462, -6.954, 12.87], [-8.218, -3.662, 12.567], [-5.723, -11.512, 12.599], [-6.926, -7.534, 12.814], [-7.502, -1.204, 12.716], [-3.002, -4.439, 13.0], [-9.649, -8.034, 12.898], [-4.316, -0.617, 13.142], [-5.753, -5.06, 13.747], [-4.232, -9.149, 13.769], [-1.79, -1.957, 14.0], [-8.209, -5.689, 13.973], [-6.7, -9.763, 14.118], [-9.177, -10.302, 14.501], [-4.258, -2.714, 14.645], [-2.953, -6.503, 14.733], [-3.96, -11.475, 14.842], [-5.664, -7.302, 15.243], [-6.975, -2.992, 14.93], [-8.281, -7.92, 15.07], [-1.703, -4.061, 15.348], [-2.779, -0.115, 15.393], [-4.263, -4.808, 15.872], [-5.253, -0.734, 15.888], [-2.849, -8.701, 15.802], [-0.74, -1.612, 16.384], [-5.232, -9.716, 16.143], [-6.986, -5.244, 16.167], [-3.004, -2.335, 16.926], [-8.002, -9.957, 16.813], [-9.367, -6.264, 16.826], [-10.442, -10.729, 17.057], [-4.018, -6.931, 17.226], [-5.479, -2.99, 17.096], [-6.801, -7.631, 17.757], [-8.204, -3.668, 17.634], [-5.676, -11.565, 17.722], [-3.128, -4.588, 18.198], [-4.346, -0.443, 18.24], [-9.813, -8.468, 18.192], [-5.636, -5.198, 18.46], [-6.885, -1.147, 18.362], [-4.346, -9.181, 18.516], [-1.339, -1.817, 19.026], [-6.938, -10.021, 19.246], [-8.234, -5.638, 19.042]]}, "structure_relaxed_in_r2scan": {"lattice_angstrom": [[-7.841, 0.0, 0.0], [-3.921, -11.762, 0.0], [1.248, 1.942, 35.211]], "species": ["Ga", "Ga", "Ga", "Ni", "Ni", "Ni", "Hf", "Hf", "Hf", "Ni", "Ni", "Ni", "Ga", "Ga", "Si", "Ni", "Hf", "Hf", "Ni", "Hf", "Ni", "Ni", "Ni", "Si", "Si", "Si", "Ni", "Ni", "Si", "Si", "Ge", "Ge", "Ge", "Ge", "Ge", "Ge", "Si", "Si", "Si", "Si", "Si", "Si", "Ge", "Ge", "Ge", "Ge", "Ge", "Ge", "Si", "Si", "Si", "Si", "Si", "Si", "Ge", "Ge", "Ge", "Ge", "Ge", "Ge", "Si", "Si", "Si", "Si", "Si", "Si", "Ge", "Ge", "Ge", "Ge", "Ge", "Ge", "Si", "Si", "Si", "Si", "Si", "Si", "Ge", "Ge", "Ge", "Ge", "Ge", "Ge", "Si", "Si", "Si", "Si", "Si", "Si", "Ge", "Ge", "Ge", "Ge", "Ge", "Ge", "Si", "Si", "Si", "Si", "Si", "Si", "Ge", "Ge", "Ge", "Ge", "Ge", "Ge", "Si", "Si", "Si", "Si", "Si", "Si", "Ge", "Ge", "Ge", "Ge", "Ge", "Ge", "Ni", "Si", "Si", "Si", "Si", "Ni", "Ni", "Si", "Si", "Hf", "Hf", "Hf", "Ni", "Ni", "Ga", "Ga", "Ga", "Ni", "Ni", "Ni", "Ni", "Hf", "Hf", "Hf", "Ni", "Ni", "Ga", "Ga", "Ga", "Ni", "Ni", "Ni", "Hf", "Hf", "Hf", "Ni", "Ni", "Ni", "Ga", "Ga", "Ga", "Ni", "Ni", "Ni", "Hf", "Hf", "Hf", "Ni", "Ni", "Ni", "Ga", "Ga", "Ga", "Ni", "Ni", "Ni", "Hf", "Hf", "Hf", "Ni", "Ni", "Ni"], "cartesian_positions_angstrom": [[-4.156, -8.584, -15.786], [-5.692, -4.616, -15.802], [-6.845, -0.728, -15.645], [-8.24, -5.223, -15.262], [-1.601, -1.528, -15.072], [-6.554, -9.233, -15.093], [-9.429, -9.896, -15.006], [-2.874, -5.945, -14.868], [-4.165, -2.347, -14.693], [-5.325, -6.855, -14.59], [-4.215, -10.633, -14.486], [-7.13, -2.958, -14.445], [-8.011, -7.452, -14.211], [-6.737, -11.395, -13.982], [-1.548, -3.55, -13.897], [-5.573, -0.307, -13.343], [-6.458, -5.254, -13.036], [-8.103, -0.896, -12.878], [-10.089, -7.964, -12.824], [-5.442, -8.734, -12.854], [-8.185, -9.698, -12.732], [-9.226, -5.598, -12.744], [-2.651, -1.806, -12.579], [-10.744, -10.096, -12.638], [-5.835, -2.581, -12.575], [-3.9, -6.427, -12.458], [-3.974, -3.974, -12.268], [-7.938, -3.411, -11.979], [-3.962, -0.097, -11.79], [-7.992, -7.569, -11.775], [-3.757, -2.39, -10.448], [-8.002, -5.383, -10.497], [-3.861, -10.676, -10.452], [-7.847, -9.852, -10.372], [-4.018, -5.337, -10.313], [-7.846, -1.749, -10.239], [-5.808, -9.87, -9.134], [-6.018, -5.783, -9.092], [-9.844, -9.902, -9.044], [-5.771, -1.955, -9.04], [-2.026, -5.808, -9.037], [-1.951, -2.009, -8.887], [-5.87, -7.83, -7.761], [-9.852, -7.852, -7.724], [-5.893, -11.753, -7.605], [-5.912, -3.897, -7.614], [-5.797, -0.033, -7.593], [-1.958, -3.952, -7.522], [-7.851, -7.861, -6.319], [-7.832, -3.917, -6.194], [-3.943, -7.828, -6.281], [-3.951, -3.924, -6.218], [-3.891, 0.01, -6.19], [0.027, -0.009, -6.254], [-7.841, -5.881, -4.852], [-7.841, -1.96, -4.852], [-3.921, -5.881, -4.852], [-3.921, -1.96, -4.852], [-7.841, -9.802, -4.852], [-3.921, -9.802, -4.852], [-5.881, -9.802, -3.465], [-5.881, -5.881, -3.465], [-9.802, -9.802, -3.465], [-1.96, -5.881, -3.465], [-1.96, -1.96, -3.465], [-5.881, -1.96, -3.465], [-5.881, -7.841, -2.079], [-5.881, -3.921, -2.079], [-9.802, -7.841, -2.079], [-1.96, -3.921, -2.079], [-5.881, -11.762, -2.079], [-9.802, -11.762, -2.079], [-3.921, -11.762, -0.693], [-3.921, -7.841, -0.693], [-7.841, -11.762, -0.693], [-7.841, -7.841, -0.693], [-7.841, -3.921, -0.693], [-3.921, -3.921, -0.693], [-3.921, -9.802, 0.693], [-3.921, -5.881, 0.693], [-7.841, -9.802, 0.693], [-7.841, -5.881, 0.693], [-7.841, -1.96, 0.693], [-3.921, -1.96, 0.693], [-5.881, -1.96, 2.079], [-9.802, -9.802, 2.079], [-1.96, -1.96, 2.079], [-5.881, -9.802, 2.079], [-5.881, -5.881, 2.079], [-1.96, -5.881, 2.079], [-9.802, -11.762, 3.465], [-9.802, -7.841, 3.465], [-5.881, -11.762, 3.465], [-5.881, -7.841, 3.465], [-5.881, -3.921, 3.465], [-1.96, -3.921, 3.465], [-3.921, -3.921, 4.852], [-7.841, -11.762, 4.852], [-7.841, -3.921, 4.852], [-3.921, -11.762, 4.852], [-3.921, -7.841, 4.852], [-7.841, -7.841, 4.852], [-3.891, -1.944, 6.191], [-7.942, -9.798, 6.278], [-7.827, -1.953, 6.215], [-3.905, -9.797, 6.282], [-3.951, -5.897, 6.262], [-7.807, -5.886, 6.236], [-9.78, -5.954, 7.557], [-5.841, -1.908, 7.56], [-1.95, -1.878, 7.569], [-5.925, -9.718, 7.563], [-5.902, -5.876, 7.714], [-9.858, -9.842, 7.8], [-2.046, -3.916, 8.787], [-5.854, -11.649, 8.967], [-5.898, -3.759, 9.054], [-5.845, -7.872, 9.082], [-9.89, -7.702, 9.218], [-5.927, -0.243, 9.253], [-9.426, -9.836, 10.102], [-3.824, -3.979, 10.454], [-8.149, -4.127, 10.402], [-7.639, -11.51, 10.562], [-7.84, -8.0, 10.637], [-7.118, -2.11, 10.433], [-4.655, -1.795, 10.686], [-3.086, -6.307, 10.892], [-0.165, 0.012, 10.723], [-6.014, -5.759, 10.965], [-1.994, -2.021, 11.179], [-5.234, -9.262, 11.394], [-8.662, -5.999, 11.557], [-7.831, -9.876, 12.021], [-10.492, -10.629, 12.426], [-5.75, -2.989, 12.45], [-4.435, -6.978, 12.799], [-8.214, -3.672, 12.625], [-5.715, -11.524, 12.65], [-6.931, -7.502, 12.793], [-7.522, -1.219, 12.681], [-2.984, -4.513, 13.049], [-9.612, -8.027, 12.946], [-4.297, -0.626, 13.156], [-5.787, -5.088, 13.658], [-4.19, -9.162, 13.749], [-1.794, -1.994, 14.042], [-8.206, -5.696, 14.064], [-6.702, -9.72, 14.114], [-9.174, -10.315, 14.489], [-4.339, -2.777, 14.596], [-2.971, -6.566, 14.751], [-3.951, -11.482, 14.828], [-5.638, -7.308, 15.183], [-6.986, -3.052, 14.945], [-8.243, -7.919, 15.121], [-1.784, -4.102, 15.405], [-2.683, -0.065, 15.362], [-4.26, -4.837, 15.872], [-5.23, -0.738, 15.875], [-2.831, -8.734, 15.82], [-0.715, -1.618, 16.379], [-5.206, -9.715, 16.133], [-6.975, -5.318, 16.256], [-3.026, -2.3, 16.866], [-7.97, -9.992, 16.789], [-9.375, -6.307, 16.835], [-10.448, -10.761, 17.064], [-4.079, -6.976, 17.216], [-5.479, -2.998, 17.074], [-6.747, -7.637, 17.761], [-8.23, -3.671, 17.626], [-5.67, -11.57, 17.731], [-2.983, -4.55, 18.16], [-4.317, -0.412, 18.244], [-9.801, -8.516, 18.198], [-5.521, -5.146, 18.481], [-6.878, -1.154, 18.364], [-4.316, -9.222, 18.53], [-1.38, -1.844, 19.038], [-6.904, -9.929, 19.217], [-8.015, -5.688, 18.928]]}}, {"contact_face": "(100)", "contact_strains_percent": [2.9, 2.9], "area_angstrom2": 76.9, "formula": "Ga16Ge41Hf17Ni41Si46", "electron_barrier_eV": 0.56, "hole_barrier_eV": 0.47, "interface_energy_J_per_m2": 0.59, "rough_electron_barriers_at_the_semiconductors_upper_and_lower_faces_from_the_field_in_its_middle_eV": [0.39, 0.73], "depth_of_the_deepest_atom_whose_bonding_differs_from_the_bulks_angstrom": 3.9, "k_mesh": [4, 4, 1], "largest_force_eV_per_angstrom": 0.081, "relaxation_settled": true, "thickest_mixed_layer_angstrom": 2.3, "contact_atoms": 74, "contact_atoms_over_3.6_angstrom_from_the_semiconductors": 38, "structure_from_the_learned_potential": {"lattice_angstrom": [[3.921, 7.841, 0.0], [-7.841, 3.921, 0.0], [-0.509, -4.076, 36.286]], "species": ["Ni", "Ni", "Ni", "Ni", "Ni", "Ni", "Ni", "Ni", "Ga", "Ga", "Ga", "Ga", "Hf", "Hf", "Hf", "Hf", "Ni", "Si", "Ni", "Si", "Ni", "Ni", "Si", "Si", "Si", "Ni", "Si", "Ge", "Ni", "Ni", "Ni", "Ge", "Ge", "Ge", "Ge", "Ge", "Si", "Si", "Si", "Si", "Si", "Ge", "Ge", "Ge", "Ge", "Ge", "Si", "Si", "Si", "Si", "Si", "Ge", "Ge", "Ge", "Ge", "Ge", "Si", "Si", "Si", "Si", "Si", "Ge", "Ge", "Ge", "Ge", "Ge", "Si", "Si", "Si", "Si", "Si", "Ge", "Ge", "Ge", "Ge", "Ge", "Si", "Si", "Si", "Si", "Si", "Ge", "Ge", "Ge", "Ge", "Ge", "Si", "Si", "Si", "Si", "Si", "Ge", "Ge", "Ge", "Ge", "Ge", "Si", "Si", "Si", "Si", "Si", "Hf", "Ge", "Ge", "Ge", "Ni", "Ge", "Ni", "Ge", "Si", "Si", "Ni", "Si", "Si", "Ni", "Si", "Ni", "Ni", "Ni", "Ni", "Ni", "Hf", "Hf", "Ga", "Hf", "Hf", "Ga", "Ga", "Ga", "Ni", "Ni", "Ni", "Ni", "Ni", "Ni", "Ni", "Ni", "Ga", "Ga", "Ga", "Ga", "Hf", "Hf", "Hf", "Hf", "Ni", "Ni", "Ni", "Ni", "Ni", "Ni", "Ni", "Ni", "Ga", "Ga", "Ga", "Ga", "Hf", "Hf", "Hf", "Hf"], "cartesian_positions_angstrom": [[-4.35, 8.095, -16.329], [-3.202, 5.505, -16.374], [-2.195, 2.245, -16.266], [0.636, 3.304, -16.238], [-0.535, 6.329, -16.208], [-1.545, 9.183, -16.151], [2.533, 7.592, -15.81], [-6.697, 4.422, -15.654], [-5.258, 6.25, -14.89], [-3.534, 10.071, -14.837], [-1.144, 4.415, -14.872], [0.333, 8.249, -14.811], [-3.919, 3.5, -14.757], [1.633, 5.301, -14.586], [-2.55, 7.164, -14.454], [-0.632, 1.687, -14.18], [-1.609, 9.595, -13.528], [-6.038, 4.117, -13.315], [1.816, 7.6, -12.958], [-0.072, 6.262, -12.758], [-4.122, 5.531, -12.784], [-4.239, 9.549, -12.656], [-2.296, 3.923, -12.663], [-5.378, 7.506, -12.62], [0.424, 9.49, -12.557], [0.044, 3.944, -12.419], [3.775, 7.852, -11.782], [-2.545, 8.182, -11.82], [-6.353, 5.642, -11.566], [-1.953, 5.986, -11.514], [-1.467, 1.875, -11.576], [-4.042, 5.021, -10.517], [0.05, 5.37, -10.298], [-3.897, 9.872, -10.311], [-3.915, 2.488, -10.297], [0.044, 2.879, -10.154], [-2.037, 5.822, -9.127], [-5.842, 5.848, -9.094], [-1.942, 2.008, -9.048], [1.978, 5.858, -8.996], [-1.945, 9.827, -8.98], [-1.957, 7.798, -7.702], [1.949, 7.861, -7.667], [-5.797, 7.808, -7.628], [-1.978, 3.937, -7.6], [-5.935, 3.944, -7.6], [-0.015, 7.837, -6.27], [-3.947, 3.932, -6.234], [-3.872, 7.836, -6.236], [-0.037, 0.006, -6.232], [0.028, 3.917, -6.26], [-3.921, 1.96, -4.852], [-3.921, 5.881, -4.852], [-3.921, 9.802, -4.852], [0.0, 1.96, -4.852], [0.0, 5.881, -4.852], [1.96, 5.881, -3.465], [-1.96, 1.96, -3.465], [-1.96, 5.881, -3.465], [-1.96, 9.802, -3.465], [-5.881, 5.881, -3.465], [1.96, 7.841, -2.079], [-1.96, 3.921, -2.079], [-1.96, 7.841, -2.079], [-5.881, 3.921, -2.079], [1.96, 3.921, -2.079], [-3.921, 7.841, -0.693], [0.0, 0.0, -0.693], [0.0, 3.921, -0.693], [0.0, 7.841, -0.693], [-3.921, 3.921, -0.693], [-3.921, 9.802, 0.693], [0.0, 1.96, 0.693], [0.0, 5.881, 0.693], [-3.921, 1.96, 0.693], [-3.921, 5.881, 0.693], [-1.96, 5.881, 2.079], [-1.96, 9.802, 2.079], [-5.881, 5.881, 2.079], [1.96, 5.881, 2.079], [-1.96, 1.96, 2.079], [-1.96, 7.841, 3.465], [-5.881, 3.921, 3.465], [1.96, 3.921, 3.465], [1.96, 7.841, 3.465], [-1.96, 3.921, 3.465], [0.0, 3.921, 4.852], [0.0, 7.841, 4.852], [-3.921, 3.921, 4.852], [-3.921, 7.841, 4.852], [0.0, 0.0, 4.852], [0.1, 5.875, 6.212], [-3.951, 1.98, 6.25], [-3.938, 5.871, 6.195], [-4.005, 9.839, 6.369], [-0.074, 1.931, 6.225], [-5.946, 5.762, 7.599], [-1.903, 5.921, 7.484], [-1.992, 9.723, 7.738], [-2.025, 1.664, 7.704], [1.857, 6.212, 7.89], [-4.017, 3.931, 8.477], [-1.341, 3.864, 8.524], [-5.309, 7.798, 8.776], [-1.288, 7.72, 8.93], [1.279, 7.992, 9.27], [-6.216, 3.085, 9.866], [-6.16, 5.531, 9.8], [-0.504, 0.622, 10.034], [-3.862, 5.872, 10.237], [0.3, 3.847, 10.185], [1.814, 5.576, 10.269], [-2.955, 2.188, 10.573], [-3.874, 8.341, 10.803], [-2.095, 4.369, 10.761], [0.054, 6.765, 10.855], [-2.109, 7.032, 11.065], [-4.527, 3.849, 11.285], [-3.958, 10.496, 11.401], [-0.683, 2.348, 11.612], [-5.824, 7.137, 11.652], [1.956, 8.015, 12.566], [-1.819, 9.728, 12.584], [-6.676, 5.007, 12.68], [-3.706, 6.03, 12.941], [-0.052, 4.524, 12.829], [-2.736, 3.173, 12.925], [-4.976, 9.051, 13.021], [-0.867, 7.201, 13.198], [-4.911, 3.844, 13.983], [-3.701, 10.932, 14.045], [-0.779, 2.171, 14.188], [-5.897, 7.15, 14.25], [0.215, 9.126, 14.391], [1.077, 6.205, 14.533], [-2.834, 8.025, 14.524], [-1.78, 5.422, 14.648], [-1.843, 10.059, 15.686], [2.184, 8.133, 15.653], [-3.933, 6.101, 15.79], [0.089, 4.144, 15.743], [-2.795, 3.322, 15.717], [-6.703, 5.07, 15.635], [-0.767, 7.275, 16.003], [-4.768, 9.085, 15.819], [-4.856, 4.106, 17.257], [-0.8, 2.134, 17.125], [-2.938, 7.948, 17.235], [1.14, 5.989, 17.26], [-1.966, 5.298, 17.324], [-5.896, 7.072, 17.108], [0.246, 9.341, 17.171], [-3.772, 11.098, 17.219], [-0.921, 7.068, 18.794], [-4.77, 9.031, 18.739], [-2.819, 3.307, 18.647], [-6.808, 5.151, 18.689], [2.031, 8.042, 18.591], [-1.91, 9.877, 18.591], [0.069, 4.154, 18.668], [-3.996, 6.184, 18.726]]}, "structure_relaxed_in_r2scan": {"lattice_angstrom": [[3.921, 7.841, 0.0], [-7.841, 3.921, 0.0], [-0.523, -4.106, 36.269]], "species": ["Ni", "Ni", "Ni", "Ni", "Ni", "Ni", "Ni", "Ni", "Ga", "Ga", "Ga", "Ga", "Hf", "Hf", "Hf", "Hf", "Ni", "Si", "Ni", "Si", "Ni", "Ni", "Si", "Si", "Si", "Ni", "Si", "Ge", "Ni", "Ni", "Ni", "Ge", "Ge", "Ge", "Ge", "Ge", "Si", "Si", "Si", "Si", "Si", "Ge", "Ge", "Ge", "Ge", "Ge", "Si", "Si", "Si", "Si", "Si", "Ge", "Ge", "Ge", "Ge", "Ge", "Si", "Si", "Si", "Si", "Si", "Ge", "Ge", "Ge", "Ge", "Ge", "Si", "Si", "Si", "Si", "Si", "Ge", "Ge", "Ge", "Ge", "Ge", "Si", "Si", "Si", "Si", "Si", "Ge", "Ge", "Ge", "Ge", "Ge", "Si", "Si", "Si", "Si", "Si", "Ge", "Ge", "Ge", "Ge", "Ge", "Si", "Si", "Si", "Si", "Si", "Hf", "Ge", "Ge", "Ge", "Ni", "Ge", "Ni", "Ge", "Si", "Si", "Ni", "Si", "Si", "Ni", "Si", "Ni", "Ni", "Ni", "Ni", "Ni", "Hf", "Hf", "Ga", "Hf", "Hf", "Ga", "Ga", "Ga", "Ni", "Ni", "Ni", "Ni", "Ni", "Ni", "Ni", "Ni", "Ga", "Ga", "Ga", "Ga", "Hf", "Hf", "Hf", "Hf", "Ni", "Ni", "Ni", "Ni", "Ni", "Ni", "Ni", "Ni", "Ga", "Ga", "Ga", "Ga", "Hf", "Hf", "Hf", "Hf"], "cartesian_positions_angstrom": [[-4.378, 8.144, -16.3], [-3.194, 5.482, -16.359], [-2.202, 2.271, -16.26], [0.676, 3.286, -16.201], [-0.522, 6.351, -16.151], [-1.5, 9.252, -16.161], [2.524, 7.583, -15.825], [-6.63, 4.408, -15.687], [-5.215, 6.237, -14.892], [-3.509, 10.103, -14.84], [-1.149, 4.388, -14.891], [0.361, 8.286, -14.801], [-3.904, 3.506, -14.718], [1.626, 5.309, -14.574], [-2.54, 7.203, -14.485], [-0.584, 1.673, -14.19], [-1.569, 9.589, -13.527], [-6.036, 4.094, -13.289], [1.81, 7.57, -12.969], [-0.061, 6.179, -12.675], [-4.119, 5.535, -12.77], [-4.23, 9.538, -12.67], [-2.229, 3.951, -12.68], [-5.336, 7.474, -12.61], [0.461, 9.523, -12.532], [0.138, 3.845, -12.529], [3.764, 7.856, -11.788], [-2.554, 8.172, -11.827], [-6.362, 5.62, -11.59], [-1.986, 5.991, -11.464], [-1.415, 1.898, -11.645], [-4.075, 5.002, -10.49], [0.043, 5.346, -10.284], [-3.913, 9.878, -10.315], [-3.948, 2.478, -10.274], [0.04, 2.872, -10.148], [-2.046, 5.831, -9.108], [-5.862, 5.84, -9.061], [-1.954, 2.015, -9.043], [1.969, 5.863, -8.983], [-1.967, 9.821, -8.957], [-1.964, 7.797, -7.681], [1.946, 7.872, -7.664], [-5.81, 7.809, -7.621], [-1.997, 3.936, -7.598], [-5.95, 3.94, -7.585], [-0.011, 7.837, -6.262], [-3.958, 3.929, -6.226], [-3.879, 7.838, -6.227], [-0.051, -0.001, -6.223], [0.014, 3.92, -6.257], [-3.921, 1.96, -4.852], [-3.921, 5.881, -4.852], [-3.921, 9.802, -4.852], [0.0, 1.96, -4.852], [0.0, 5.881, -4.852], [1.96, 5.881, -3.465], [-1.96, 1.96, -3.465], [-1.96, 5.881, -3.465], [-1.96, 9.802, -3.465], [-5.881, 5.881, -3.465], [1.96, 7.841, -2.079], [-1.96, 3.921, -2.079], [-1.96, 7.841, -2.079], [-5.881, 3.921, -2.079], [1.96, 3.921, -2.079], [-3.921, 7.841, -0.693], [0.0, 0.0, -0.693], [0.0, 3.921, -0.693], [0.0, 7.841, -0.693], [-3.921, 3.921, -0.693], [-3.921, 9.802, 0.693], [0.0, 1.96, 0.693], [0.0, 5.881, 0.693], [-3.921, 1.96, 0.693], [-3.921, 5.881, 0.693], [-1.96, 5.881, 2.079], [-1.96, 9.802, 2.079], [-5.881, 5.881, 2.079], [1.96, 5.881, 2.079], [-1.96, 1.96, 2.079], [-1.96, 7.841, 3.465], [-5.881, 3.921, 3.465], [1.96, 3.921, 3.465], [1.96, 7.841, 3.465], [-1.96, 3.921, 3.465], [0.0, 3.921, 4.852], [0.0, 7.841, 4.852], [-3.921, 3.921, 4.852], [-3.921, 7.841, 4.852], [0.0, 0.0, 4.852], [0.074, 5.87, 6.217], [-3.948, 1.974, 6.253], [-3.95, 5.872, 6.201], [-4.016, 9.828, 6.378], [-0.062, 1.931, 6.214], [-5.946, 5.761, 7.607], [-1.931, 5.918, 7.504], [-2.0, 9.719, 7.764], [-1.997, 1.695, 7.69], [1.824, 6.247, 7.879], [-3.963, 3.866, 8.499], [-1.322, 3.873, 8.543], [-5.243, 7.77, 8.781], [-1.264, 7.733, 8.913], [1.28, 8.037, 9.238], [-6.2, 3.141, 9.888], [-6.195, 5.577, 9.81], [-0.513, 0.617, 10.069], [-3.829, 5.873, 10.164], [0.292, 3.873, 10.188], [1.793, 5.577, 10.164], [-2.994, 2.191, 10.644], [-3.889, 8.304, 10.833], [-2.087, 4.342, 10.808], [0.066, 6.791, 10.834], [-2.089, 7.042, 11.05], [-4.545, 3.924, 11.312], [-3.979, 10.449, 11.36], [-0.676, 2.358, 11.604], [-5.815, 7.169, 11.632], [1.941, 8.03, 12.558], [-1.828, 9.756, 12.599], [-6.687, 5.036, 12.721], [-3.701, 6.06, 12.883], [-0.04, 4.542, 12.829], [-2.727, 3.24, 12.961], [-4.962, 9.052, 13.038], [-0.881, 7.224, 13.175], [-4.875, 3.908, 14.04], [-3.716, 10.94, 14.066], [-0.781, 2.228, 14.202], [-5.894, 7.13, 14.236], [0.236, 9.151, 14.339], [1.095, 6.25, 14.46], [-2.878, 8.03, 14.488], [-1.822, 5.419, 14.614], [-1.841, 10.05, 15.668], [2.174, 8.135, 15.649], [-3.956, 6.081, 15.766], [0.088, 4.186, 15.731], [-2.782, 3.31, 15.768], [-6.739, 5.08, 15.644], [-0.762, 7.294, 15.961], [-4.792, 9.092, 15.81], [-4.887, 4.093, 17.221], [-0.816, 2.148, 17.133], [-2.946, 7.96, 17.201], [1.116, 6.012, 17.249], [-1.922, 5.316, 17.308], [-5.893, 7.077, 17.089], [0.25, 9.304, 17.222], [-3.764, 11.04, 17.199], [-0.885, 7.078, 18.77], [-4.777, 9.003, 18.725], [-2.838, 3.316, 18.67], [-6.814, 5.139, 18.683], [2.07, 8.041, 18.576], [-1.905, 9.861, 18.58], [0.053, 4.132, 18.656], [-3.996, 6.166, 18.691]]}}], "notes_on_the_results": {"notes": ["in all of its cells the two crystals have mixed, so the interface isn't abrupt: the barrier there is that of the mixed layer found, and not of the contact's own crystal and face, and the interface energy includes the heat of that reaction, as far as this thin cell and short search let it go", "the search could add or remove atoms at the chemical potentials given, as if from a reservoir, and the interface energy includes what that gained; had the two crystals been their only source, with pure elements left over, the same cells would give 1.00 J/m², or less if those elements reacted in turn"]}, "run_times": ["structure search with the learned potential PET-MAD, 2 runs (161 to 182 atoms): 810 to 889 s each on 16 vCPUs (AMD EPYC).", "r²SCAN relaxation in our DFT code, 2 runs (161 to 182 atoms): 260 to 1,683 s each on 16 vCPUs (Intel Xeon).", "r²SCAN single point in our DFT code (182 atoms): 1,667 s on 16 vCPUs (Intel Xeon).", "r²SCAN single point in our DFT code (161 atoms): 793 s on 16 vCPUs (Intel Xeon)."]}